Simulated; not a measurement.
{"formula": "AlPO4", "space_group": "P6_222", "property": "Bader charges", "method": {"name": "r²SCAN, with Bader's analysis of the density", "program": "our DFT code", "known_error": "In our tests on over 100 crystals, our DFT code's and VASP's mean charges of an element differed by 0.01 e in the median, and by about 0.3 e at most, in perchlorates, where our DFT code's match a calculation with all the electrons."}, "notes": ["A Bader charge is not an oxidation state: in a salt it's usually smaller, and in an alloy it also counts how the atoms share the space.", "Our own script averages the atoms' charges, and gives any maximum of the density on a bond between two like atoms of a non-metal or metalloid to those atoms.", "The remaining notes are on the crystal's structure and ground state.", "A real form can lie above another if it is made at high pressure or temperature. DFT can also misrank two forms, as r²SCAN puts rutile above anatase, and hcp Co above bcc.", "The gap in r²SCAN is typically 20 to 30% too narrow, by our tests."], "caution": "The crystal's structure or ground state is in some doubt; see the notes after the results.", "structure": {"cell": {"a": 5.123, "c": 11.266}, "sites": [["Al", "3c", 0.5, 0, 0], ["P", "3d", 0.5, 0, 0.5], ["O", "12k", 0.1939, 0.4202, 0.2441]], "relaxed_in": "r²SCAN", "starting_structure": "a measured one from the Crystallography Open Database"}, "values": {"mean_charges_e": {"Al": 2.61, "P": 3.96, "O": -1.64}, "mean_basin_volumes_Å3": {"Al": 3.5, "P": 2.6, "O": 19.7}}, "ground_state": {"method": "r²SCAN", "program": "our DFT code", "energy_above_hull_meV_per_atom": 13, "magnetic_order": "none"}, "notes_on_the_results": {"notes": ["The remaining notes are on the crystal's structure and ground state.", "Its volume ends 5% larger than in the measured structure from which it began, which is beyond the usual error.", "The crystal lies 13 meV per atom above another structure of this formula, a measured one (COD 9010367) in space group P3_121."]}, "run_times": {"this_property": ["Our DFT code, r²SCAN single point with Bader charges (18 atoms, 256 k-points): 19 s on 4 vCPUs (AMD EPYC)."]}}